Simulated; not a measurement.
{"formula": "Ru2MnGe", "space_group": "Fm-3m", "property": "relaxed structure and ground state", "method": {"name": "SCAN", "program": "VASP 6.6.1", "in_general": "The crystal is relaxed with density functional theory in VASP, a plane-wave PAW code, using SCAN, a meta-GGA functional, with spin. DFT starts from a learned potential's guess (PET-MAD or PET-OMat) where that lies near the starting structure, and from the starting structure too where the guess goes far. A few collinear magnetic orders are tried wherever a moment survives, and the relaxation keeps the starting symmetry unless such an order lowers it. All this is at 0 K, for perfectly ordered crystals, without zero-point energy, spin–orbit coupling, a Hubbard U or long-range dispersion forces. VASP gives the energies, forces and stresses, and our own optimiser moves the atoms and the cell, with the stress corrected for the finite cutoff."}, "values": {"volume_Å3_per_atom": 13.11, "density_g_per_cm3": 10.44, "formation_energy_eV_per_atom": -0.39, "band_gap_eV": 0.0, "magnetic_order": "antiferromagnetic", "net_spin_moment_μB_per_formula_unit": 0.0, "largest_atomic_spin_moment_μB": 3.31}, "structure": {"cell": {"a": 5.942}, "sites": [["Ru", "8c", 0.25, 0.25, 0.25], ["Mn", "4a", 0, 0, 0], ["Ge", "4b", 0.5, 0.5, 0.5]], "relaxed_in": "SCAN", "starting_structure": "a calculated one from the Materials Cloud three-dimensional crystals database, as copied in the data set Massive Atomic Diversity", "before_relaxation": {"space_group": "Fm-3m", "cell": {"a": 5.924}, "sites": [["Ru", "8c", 0.25, 0.25, 0.25], ["Mn", "4a", 0, 0, 0], ["Ge", "4b", 0.5, 0.5, 0.5]]}}, "notes_on_the_results": {"notes": ["Relaxed Ru₂MnGe: space group Fm-3m, 4 atoms in the primitive cell, 13.11 Å³ per atom, 10.44 g/cm³", "Neighbours: Ru has 4 Ge at 2.57 Å, 4 Mn at 2.57 Å and 6 Ru at 2.97 Å. Mn has 8 Ru at 2.57 Å and 6 Ge at 2.97 Å. Ge has 8 Ru at 2.57 Å and 6 Mn at 2.97 Å.", "Formation energy: −0.390 eV per atom, from hcp Ru (space group P6_3/mmc), antiferromagnetic δ-Mn (space group Im-3m, not its usual form) and Ge (space group Fd-3m).", "Magnetism: antiferromagnetic, with no net moment. Spins are opposed in half of the Mn–Mn pairs at 4.20 Å and in all at 5.94 Å. The spins form alternating (111) layers, 3.4 Å apart. The moments within atomic spheres, whose radii are about 0.4 of each atom's shortest bond and so grow with it, are Ru ±0.07, Mn ±3.31 μB.", "This is the lowest state found from four collinear starts. On the structure relaxed from parallel spins, rougher runs with fewer k-points give the states these energies in meV per Mn, by the share of Mn–Mn pairs that are opposed: this order (half at 4.20 Å and all at 5.94 Å), −72; parallel, 0; 2/3 at 4.20 Å and none at 5.94 Å, +35; 2/3 at 4.20 Å and 1/3 at 5.94 Å, +57. With each relaxed and with the full k-points, this state lies 68 meV per Mn below parallel spins.", "Band gap (SCAN): none, so it is a metal. The density of states at the Fermi level, averaged over about 0.1 eV, is 0.53 per eV per atom."]}, "run_times": {"this_calculation": ["VASP, SCAN single point, 6 runs (spin-polarised, light settings): from 89 s (4 atoms, 5×5×5 k-mesh) to 11 min (8 atoms, 256 k-points) on 4 vCPUs, summing to 36 min.", "VASP, SCAN single point, 2 runs (spin-polarised): 7.3 min (8 atoms, 500 k-points) and 9.6 min (16 atoms, 128 k-points, light settings) on 16 vCPUs.", "The learned potential PET-OMat, finite-difference Hessian to precondition DFT's relaxation, 4 runs: from 8 s (4 atoms) to 10 s (8 atoms) on 4 vCPUs (Intel Xeon), summing to 37 s.", "VASP, SCAN relaxation, 4 runs (spin-polarised): from 4.9 min (4 atoms, 7×7×7 k-mesh, 3 steps) to 19 min (8 atoms, 500 k-points, 3 steps) on 16 vCPUs (Intel Xeon), summing to 50 min.", "VASP, SCAN single point with band energies (8 atoms, 500 k-points, bands at 150 k-points, spin-polarised): 15 min on 16 vCPUs (Intel Xeon).", "Together these used 24 vCPU-hours."]}}